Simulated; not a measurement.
{"formula": "Pb2B2O5", "space_group": "P1", "property": "point defect", "of": {"defect": "Cl on O's site", "site": ["O", "1a", 0.9023, 0.4318, 0.407]}, "method": {"name": "HSE06 supercell at one k-point, with the atoms held where r²SCAN left them after a search in PBEsol, and corrected for its size", "program": "VASP 6.6.1, with our DFT code for the band gap and the permittivities, and pydefect 0.10.1 for the correction"}, "notes": ["Charges from +1 to −1 were calculated, in a supercell of 108 atoms whose images lie 11.7 Å apart. There, at one mean-value k-point, away from Γ, VASP relaxed 13 defect structures with PBEsol, and then, with r²SCAN, the best at each charge that the defect held. A relaxation stops, often at its first step in the second functional, once it is predicted to gain under 4 meV more in the first or 8 meV in the second, and that gain is counted. One that runs out of steps may have up to 50 meV left. The size correction (after Kumagai and Oba) uses a static permittivity of 10.8 to 16.0 by axis. Of three sites it is on the one that is lowest at a charge of +1, by 1.16 and 2.31 eV in PBEsol. Its other charges were started only there, and on another site its levels may differ. Of the 15 sites that O has, only three were calculated.", "Only the nearest neighbours are listed, so longer bonds may be left out.", "In such a compound of Pb, HSE06's gap may be too wide as well as too narrow, and the levels' depths err with it.", "The remaining notes are on the crystal's structure and ground state.", "The gap in r²SCAN is typically 20 to 30% too narrow, by our tests.", "With spin–orbit coupling a gap in r²SCAN is usually too narrow, so it needn't be nearer the real one than the gap without."], "caution": "Some of these results are doubtful; see the notes after them.", "values": {"host_band_gap_eV": 3.76, "stable_charges": null, "transition_levels": [{"charges": "+1/-1", "above_valence_band_eV": null, "below_conduction_band_eV": null}]}, "structure": {"cell": {"a": 6.999, "b": 7.243, "c": 7.843, "alpha": 76.39, "beta": 76.63, "gamma": 73.66}, "sites": [["Pb", "1a", 0, 0, 0], ["Pb", "1a", 0.0168, 0.0841, 0.4871], ["Pb", "1a", 0.1926, 0.5564, 0.328], ["Pb", "1a", 0.566, 0.9541, 0.8559], ["Pb", "1a", 0.6642, 0.4707, 0.6621], ["Pb", "1a", 0.7514, 0.4872, 0.1711], ["B", "1a", 0.0431, 0.6396, 0.7983], ["B", "1a", 0.1895, 0.3099, 0.6991], ["B", "1a", 0.2023, 0.3453, 0.0069], ["B", "1a", 0.4906, 0.8596, 0.3942], ["B", "1a", 0.5234, 0.1634, 0.1583], ["B", "1a", 0.53, 0.1572, 0.4825], ["O", "1a", 0.0334, 0.2586, 0.0983], ["O", "1a", 0.0455, 0.1889, 0.7305], ["O", "1a", 0.0782, 0.5215, 0.6735], ["O", "1a", 0.117, 0.562, 0.9557], ["O", "1a", 0.305, 0.266, 0.8427], ["O", "1a", 0.3255, 0.2877, 0.5236], ["O", "1a", 0.3445, 0.3235, 0.1262], ["O", "1a", 0.4699, 0.9702, 0.2272], ["O", "1a", 0.4866, 0.6675, 0.4335], ["O", "1a", 0.5153, 0.9504, 0.5223], ["O", "1a", 0.614, 0.2102, 0.2933], ["O", "1a", 0.6627, 0.1712, 0.5965], ["O", "1a", 0.6709, 0.1463, 0.9938], ["O", "1a", 0.9023, 0.4318, 0.407], ["O", "1a", 0.9314, 0.8271, 0.7695]], "relaxed_in": "r²SCAN", "starting_structure": "a calculated one from the Materials Project"}, "ground_state": {"method": "r²SCAN", "program": "our DFT code", "energy_above_hull_meV_per_atom": 0, "magnetic_order": "none"}, "notes_on_the_results": {"notes": ["VASP then ran HSE06 on four of the defect's structures and on the perfect cell, with the atoms held. Those are the states that were stable in r²SCAN or might become so, and the hybrid hasn't tested any other charge. The valence-band top is the perfect cell's highest level, moved by r²SCAN's step from its k-point to the true top, and the gap of 3.8 eV is HSE06's by our DFT code. These values leave out spin–orbit coupling, which narrows the ground state's gap by 0.14 eV.", "As the Fermi level rises through the gap, the defect's charge seems to go from +1 to −1. (+1/−1) isn't settled: at a charge of 0, the study in r²SCAN, with self-interaction taken out, traps its electron, and the hybrid binds it less than that study does, and by under 0.6 eV if at all, on a structure from that study. Whatever that state's energy, the charges +1 and −1 cross 3.33 eV above the valence-band top and 0.43 eV below the conduction-band bottom, so the donor level is at least that deep. The charge of −1 may not be stable at all, since the state at a charge of 0 may lie lower.", "Counting from the valence-band top, the study from r²SCAN's energies, in the same gap, has (+1/0) at 3.06 eV; (0/−1) unsettled at 3.50 eV. That study's energy at a charge of 0 isn't plain r²SCAN's, whose self-interaction tends to spread a carrier. The trapped electron's energy is taken from its orbital, as calculated in the same structure without that carrier. Not all of that study's levels are settled.", "At a charge of +1, it has 4 Pb at 2.71 to 3.14 Å, 4 O at 2.96 to 3.18 Å and 1 B at 3.13 Å, where O had 4 Pb at 2.24 to 2.39 Å and 4 O at 2.81 to 2.93 Å, and lies 0.7 Å off the site, and 2 Pb atoms have moved 0.6 to 0.7 Å away from the defect's site. At a charge of −1, it has 4 Pb at 2.63 to 3.08 Å, 2 O at 2.99 to 3.02 Å and 1 B at 3.13 Å, where O had 4 Pb at 2.24 to 2.39 Å and 2 O at 2.92 Å, and lies 0.8 Å off the site, and 2 Pb atoms have moved 0.7 to 1.0 Å off their sites.", "With self-interaction taken out, the study in r²SCAN traps an electron 0.70 eV from the conduction-band bottom, at a charge of 0. Methods can differ by half an eV or more on such a carrier, even on one structure.", "These further numbers aren't settled. A state at a charge of 0 isn't counted, since a carrier is bound less than in r²SCAN with its self-interaction taken out. If it is counted, then by HSE06's own states, at +1, 0 and −1, the metastable (+1/0) lies 0.39 eV below the conduction-band bottom."], "on_the_method": {"known_error": "Twenty donors' levels were 0.13 eV from measured ones on average, but the eight deeper than 0.1 eV were 0.3 off and the worst 1.2."}}, "run_times": {"this_property": ["Our DFT code, r²SCAN single point (27 atoms, 36 k-points): 12 s on 16 vCPUs (AMD EPYC).", "Our DFT code, HSE06 single point with band energies (27 atoms, 18 k-points, bands at 4 k-points): 3.3 min on 16 vCPUs (AMD EPYC).", "Our DFT code, r²SCAN single point with band energies (27 atoms, 60 k-points, bands at 4 k-points): 17 s on 16 vCPUs (AMD EPYC).", "Our DFT code, r²SCAN DFPT Γ-point phonons, permittivity and Born charges with their ground state (27 atoms, 36 k-points, further k-points of its own for the field's response): 1.8 min on 16 vCPUs (AMD EPYC).", "pydefect, finite-size charge corrections, 22 runs: 2 to 5 s each on 4 vCPUs, summing to 59 s.", "Its runs, timed or not, include those on the perfect crystal, and the semilocal search for the defect's structures."]}}